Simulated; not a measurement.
{"formula": "Sr3Ni2O6", "space_group": "R-3c", "property": "surface energy and band edges", "of": {"face": "(1 0 -1 1)", "terminations": ["half a plane of Ni, with O at 0.23 Å beneath it as cut", "half a plane of Ni, with O at 0.23 Å beneath it as cut"]}, "method": {"name": "r²SCAN+U (U = 2.4 eV on Ni) on a slab", "program": "dft", "known_error": "Magnets with a gap are untested, and on ten faces of other crystals ionisation energies were on average 0.8 eV too low in r²SCAN and 0.4 eV off in HSE06, and up to 1.7 and 1.1 too low. No slab in those tests had a U."}, "notes": ["Those differ slightly, which adds to the error of any difference between the runs, and can by itself fail a check.", "The slab was started in the crystal's magnetic order, and no other was tried at the face.", "The band edges are the crystal's own, and leave out the face's states in the gap, which either side may hold.", "The moments are sizes, for each element's outermost atoms, however deep those lie. Each is within a sphere whose radius is about 0.4 of its atom's shortest bond, so a change in that bond at the face changes the value by that alone.", "The cut leaves half of one plane on each side, and a face that ends in a whole plane can have very different values.", "The cut breaks 18.7 Sr–O (2.52 to 2.57 Å) and 11.7 Ni–O (1.90 to 2.14 Å) bonds per nm², for the two new faces together.", "The slab's two sides end in the same planes, but their atoms may lie differently, so its energy and stress are their means, and any pair of numbers has one for each.", "The slab is bare and stoichiometric. A learned potential (PET-OMat) chose its cut and starting positions, from which r²SCAN+U relaxed it, with its middle held. A reconstruction may have been missed.", "The remaining notes are on the crystal's structure and ground state.", "In our tests on oxides of divalent Mn or Ni, the gap in r²SCAN with a U was mostly too narrow, by up to 1.8 eV.", "r²SCAN+U can choose the wrong magnetic order, or give one to a crystal that really has none."], "caution": "Some of these results are doubtful; see the notes after them.", "structure": {"cell": {"a": 9.486, "c": 10.777}, "sites": [["Sr", "18e", 0.3662, 0, 0.25], ["Ni", "6a", 0, 0, 0.25], ["Ni", "6b", 0, 0, 0], ["O", "36f", 0.0251, 0.1691, 0.3917]], "relaxed_in": "r²SCAN+U (U = 2.4 eV on Ni)", "starting_structure": "a guess, made by putting other elements into another crystal's structure, and relaxing or resizing it with learned potentials", "slab": {"atoms": 132, "thickness_A": 19.6, "surface_cell": {"a": 9.03, "b": 9.49, "gamma": 90.0}}}, "values": {"mean_surface_energy_J_per_m2": 1.34, "ionisation_energy_eV": [5.05, 5.15], "electron_affinity_eV": [3.32, 3.42], "filled_surface_states_above_valence_top_eV": 0.54, "empty_surface_states_below_conduction_bottom_eV": 0.61, "mean_tensile_surface_stress_averaged_over_directions_N_per_m": 0.8, "outer_atoms_move_out_from_slab_middle_A": [{"Ni": -0.1}, {"Ni": -0.18}], "moment_within_spheres_of_topmost_atoms_μB": [{"Ni": 1.51}, {"Ni": 0.01}], "their_moment_within_spheres_in_the_crystal_μB": [{"Ni": 0.04}, {"Ni": 0.04}]}, "ground_state": {"method": "r²SCAN+U", "program": "dft", "energy_above_hull_meV_per_atom": 0, "magnetic_order": "ferromagnetic", "kind_of_order_is_decided_in_this_method": false}, "notes_on_the_results": {"notes": ["A calculation of the band edges in HSE06 failed.", "In the slab's middle, the orbitals that have a U started from the crystal's own filling. Near its faces they went on from a thinner slab's, which had started from that too. The free atoms were slightly shaken. Some or all of the outer Ni ions ended in another filling than the crystal's. The outer ions' other fillings weren't searched, and one may lie lower.", "Another cut of this face, which the learned potential puts about as low or lower, wasn't calculated to the end or failed a check.", "The remaining notes are on the crystal's structure and ground state.", "The magnetic order is undecided, since the lowest states are too close to rank with confidence.", "The gap depends on the order: in r²SCAN+U and on the same k-points, another state, with opposed spins and no net moment, has a gap that is 0.06 eV wider."]}, "run_times": {"this_property": ["The learned potential PET-OMat, first guess at the structure, which DFT may not use (22 atoms): 11 s on 4 vCPUs (AMD EPYC).", "The learned potential PET-OMat, screening and relaxations of candidate slabs, 4 runs: from 71 s (at most 96 atoms, 1 face) to 4.0 min (at most 96 atoms, 10 faces) on 16 vCPUs (AMD EPYC), summing to 8.7 min.", "r²SCAN+U single point, 10 runs (spin-polarised): from 32 s (44 atoms, 36 k-points) to 29 min (110 atoms, 12 k-points, cell with vacuum) on 16 vCPUs (AMD EPYC), summing to 59 min.", "r²SCAN+U single point, 3 runs (22 atoms, spin-polarised): from 22 s (4×4×4 k-mesh) to 35 s (72 k-points) on 4 vCPUs (AMD EPYC), summing to 88 s.", "r²SCAN+U single point, unfinished (110 atoms, 54 k-points, spin-polarised, cell with vacuum): 24 min on 32 vCPUs (AMD EPYC).", "r²SCAN+U single point (66 atoms, 16 k-points, spin-polarised, cell with vacuum): 33 min on 16 vCPUs (AMD EPYC).", "r²SCAN+U single point (66 atoms, 81 k-points, spin-polarised, cell with vacuum): 2.8 h on 32 vCPUs (AMD EPYC).", "r²SCAN+U relaxation in a fixed cell, 7 runs (spin-polarised): from 69 s (22 atoms, 72 k-points, 5 steps) to 14 min (132 atoms, 9 k-points, cell with vacuum, 7 steps) on 16 vCPUs (AMD EPYC), summing to 36 min.", "r²SCAN+U single point with band energies, 2 runs (12 k-points, spin-polarised, cell with vacuum): 12 min (110 atoms, bands at 17 k-points) and 17 min (132 atoms, bands at 14 k-points) on 16 vCPUs (AMD EPYC).", "r²SCAN+U single point with band energies (22 atoms, 32 k-points, bands at 1 k-point, spin-polarised): 13 s on 4 vCPUs (AMD EPYC).", "HSE06 single point (22 atoms, 32 k-points, spin-polarised): 51 s on 16 vCPUs (AMD EPYC).", "HSE06 single point, with its SCF unconverged (88 atoms, 4 k-points, spin-polarised, cell with vacuum): 26 min on 32 vCPUs (AMD EPYC).", "HSE06 single point, unfinished (88 atoms, 4 k-points, spin-polarised, cell with vacuum): 5.0 h on 32 vCPUs (AMD EPYC).", "HSE06 single point, unfinished (66 atoms, 4 k-points, spin-polarised, cell with vacuum): 10 h on 16 vCPUs (AMD EPYC).", "Together these used 481 vCPU-hours.", "These runs were for 4 cuts of its faces together."]}}